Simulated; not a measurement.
{"formula": "BaAgScSe3", "space_group": "Cmcm", "property": "refractive index and optical absorption", "method": {"name": "r²SCAN+rVV10 by independent particles, moved to HSE06's gap, without excitons, local fields, phonons or spin–orbit coupling", "program": "dft", "known_error": "In our tests on 54 crystals with direct gaps over 1.2 eV, it missed the refractive index measured below the gap by 3% on average, while Abbe numbers were about a quarter too high, and absorption near the edge was often only half the measured."}, "notes": ["The onsets share the error of HSE06's gap. In our tests on 80 compounds of Cu or Ag, HSE06 missed the measured gap by 0.35 eV on average, and was usually too narrow.", "The remaining notes are on the crystal's structure and ground state.", "r²SCAN+rVV10 puts Cu's and Ag's filled d levels too high, so such a compound's gap is typically 0.6 to 1.1 eV too narrow, and can close."], "caution": "Some of these results are doubtful; see the notes after them.", "values": {"refractive_index_at_long_wavelengths": 2.69, "electronic_permittivity": 7.23, "refractive_index_at_589_nm": 3.0, "refractive_index_at_589_nm_by_polarisation": {"along a": 3.06, "along b": 2.88, "along c": 3.07}, "birefringence_at_long_wavelengths": 0.112, "birefringence_at_589_nm": 0.192, "abbe_number": null, "onset_of_direct_absorption_at_1_per_μm_eV": 2.01, "onset_above_band_gap_eV": 0.31, "onset_of_direct_absorption_at_10_per_μm_eV": 2.88, "direct_absorption_at_589_nm_per_μm": 1.8, "efficiency_of_an_ideal_solar_cell_0.5_μm_thick_by_direct_absorption_percent": 16.5}, "structure": {"cell": {"a": 4.149, "b": 13.963, "c": 10.398}, "sites": [["Ag", "4c", 0, 0.4651, 0.25], ["Ba", "4c", 0, 0.7517, 0.25], ["Sc", "4a", 0, 0, 0], ["Se", "4c", 0, 0.0759, 0.25], ["Se", "8f", 0, 0.3679, 0.0404]], "relaxed_in": "r²SCAN+rVV10", "starting_structure": "a calculated one from the Alexandria database"}, "ground_state": {"method": "r²SCAN+rVV10", "program": "dft", "energy_above_hull_meV_per_atom": 27, "magnetic_order": "none"}, "notes_on_the_results": {"notes": ["Every transition is moved up by 0.60 eV, which makes the least direct gap 1.99 eV, as in HSE06. The band gap in HSE06 is 1.70 eV, and without phonons nothing is absorbed between the two.", "The transition across r²SCAN+rVV10's least direct gap, at Γ, is weak: its Kane energy 2|p|²/m is 0.38 eV, as a mean over polarisations (1.1 along a, 0.00 along b and 0.00 along c). The first transition at that point whose mean Kane energy is 1 eV or more lies 1.24 eV higher.", "Some polarisation reaches 1 per μm at 1.99 eV, and at 2.64 eV all of them do, a spread of 0.64 eV. By axis, it is first reached at 1.99 eV along a, 2.34 eV along b and 2.64 eV along c.", "Up to 9 eV, the mean ε₂, smoothed by 0.1 eV, has peaks of 9.1 at 3.6 eV and 9.7 at 5.2 eV.", "Light of 589 nm lies above the direct gap, so the index there is the real part of a complex one, which we haven't tested and which can change fast with the wavelength. The mean index rises by 0.2685 from 656 to 486 nm, for an Abbe number of 7.5, which doesn't count, since the crystal absorbs at or near those wavelengths.", "Sunlight (AM1.5G) offers 22.4 mA/cm² above the band gap of 1.70 eV, of which a film 500 nm thick on a mirror, with no reflection at its front, absorbs 12.9 by direct transitions. With only the radiative loss of a perfect absorber with that gap, a film's efficiency would be 16.5%.", "Spin–orbit coupling, which is left out, narrows the band gap by 0.08 eV, and may move the onsets by as much.", "The remaining notes are on the crystal's structure and ground state.", "The crystal lies 27 meV per atom above another structure of this formula, one from OQMD in space group Pnma."]}, "run_times": {"this_property": ["HSE06 single point with band energies (12 atoms, 81 k-points, bands at 4 k-points): 57 s on 16 vCPUs (AMD EPYC).", "r²SCAN+rVV10 single point with independent-particle optics (12 atoms, 81 k-points, 164 bands, k·p interpolation between the k-points): 79 s on 4 vCPUs (AMD EPYC).", "r²SCAN+rVV10 single point with independent-particle optics (12 atoms, 81 k-points, 1 k-point for the optics, 39 empty bands): 33 s on 4 vCPUs (AMD EPYC).", "Together these used 23 vCPU-minutes."]}}